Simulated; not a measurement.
{"material": "In₀.₀₆₂₅Al₀.₉₃₇₅As₀.₈₁₂₅P₀.₁₈₇₅/Ge on GaAs(110)", "family": "junctions between semiconductors of different families", "design": {"substrate": "GaAs", "face": "110", "first": "In0.0625Al0.9375As0.8125P0.1875", "second": "Ge"}, "junction": "In₀.₀₆₂₅Al₀.₉₃₇₅As₀.₈₁₂₅P₀.₁₈₇₅/Ge on GaAs(110)", "substrate": "GaAs", "face": "110", "method": "VASP. Each layer is strained to the substrate's lattice and relaxed in r²SCAN+rVV10. Its band edges are HSE06's, plus the shift that spin–orbit coupling gives the valence edge in r²SCAN. A superlattice of the two, relaxed in r²SCAN, lines them up. An alloy's conduction edge is the centre of its lowest unfolded valley. Its valence edge comes from the centre of its cell's three top levels, split again by the standard three-band formula, with its parents' calculated splitting under this strain and the cell's own strength of spin–orbit coupling.", "check_against_measurements": {"summary": "Against 14 measured junctions between families, the barrier for holes missed by 0.38 eV on average and by up to 0.75. Ten have germanium or its tin alloy as one side, six of them from one laboratory, and all ten steps came out too large in size. Only two join a III–V to a II–VI, and both came out about 0.2 eV too small. The other two, with silicon and copper chloride, came out 0.6 eV too small, and silicon-rich layers were left out of these rules after that was seen. Ten were measured on (001), where the offset depends on the interface's make-up, and all were calculated on (110). Barriers for electrons missed by 0.34 on average, their changes were no better than predicting none, and the gaps weren't scored.", "properties": {"barrier for holes": {"bar": "missed, with values 0.38 eV off on average against a bar of 0.34, though its error in a change is 0.17 where predicting no change has 0.49", "least_change_taken_as_resolved": "0.65 eV"}}, "failed": {"barrier for electrons": "an error in a change of 0.34 eV, against a bar of 0.17 and 0.33 for predicting no change"}}, "limits": "The atoms are at rest and the interfaces abrupt. Each layer is taken as coherent and uniform, whether or not it could be grown so. This method's gaps are mostly too small, by up to about 0.3 eV in cubic III–V compounds, 0.5 in cubic II–VI ones and 0.9 in ZnO, so it can close a narrow gap that is really open. Real interfaces between families mix and dope each other, which is left out. Against the centre of the top levels in cells of 256 atoms, in r²SCAN without spin–orbit coupling, an alloy's valence edge was mostly within 0.04 eV, but up to 0.12 too low in alloys of very unlike anions, whose highest, partly localised level lay up to 0.18 above it. The small cell also mixes the valleys, so the conduction edge can lie 0.3 eV above the cell's lowest level, and is then uncertain by about 0.1.", "definition": "A barrier is the step in energy that a carrier meets in passing from the first layer into the second, as the mean of the superlattice's two interfaces. For electrons it is the second layer's conduction edge less the first's, and for holes the first layer's valence edge less the second's.", "barriers_eV": {"HSE06": {"electrons": -0.003, "holes": -1.26}, "HSE06 with spin–orbit coupling": {"electrons": -0.003, "holes": -1.269}}, "alignment_as_calculated": "of type I, with both carriers in the second layer, though its smaller barrier is near enough to zero for the method's error to change the type", "first_layer": {"material": "In0.0625Al0.9375As0.8125P0.1875", "cell": "one special quasirandom structure of 32 atoms", "unstrained_a_by_Vegards_law_A": 5.654, "mean_strain_in_plane_percent": -0.05, "strain_along_growth_axis_percent": -0.05, "mean_tensile_stress_in_plane_GPa": -0.0, "mean_bond_lengths_A": {"Al–As": 2.451, "Al–P": 2.386, "In–As": 2.59, "In–P": 2.53}, "band_gap_eV": {"HSE06": 2.069, "HSE06 with spin–orbit coupling": 1.984}, "HSE06_valleys_above_conduction_edge_eV": {"X": [0.02, 0.01, 0.0], "Δ": [0.14, 0.16, 0.13], "L": [0.83, 0.82, 0.82, 0.82], "Γ": [0.83]}, "splitting_of_top_two_valence_bands_from_its_parents_under_this_strain_eV": 0.005, "small_cells_own_highest_level_above_the_valence_edge_eV": 0.019, "structure_before_relaxing": {"cell_A": [[7.992, 0.0, 0.0], [0.0, 11.302, 0.0], [0.0, 0.0, 7.999]], "symbols": ["In", "As", "Al", "As", "Al", "As", "Al", "As", "Al", "As", "Al", "P", "Al", "As", "Al", "As", "Al", "As", "Al", "As", "Al", "P", "Al", "As", "Al", "As", "Al", "As", "Al", "P", "Al", "As"], "positions_A": [[0.0, 0.0, 1.0], [0.0, 1.413, 2.999], [1.998, 2.826, 2.999], [1.998, 4.238, 1.0], [0.0, 0.0, 4.999], [0.0, 1.413, 6.999], [1.998, 2.826, 6.999], [1.998, 4.238, 4.999], [0.0, 5.651, 1.0], [0.0, 7.064, 2.999], [1.998, 8.476, 2.999], [1.998, 9.889, 1.0], [0.0, 5.651, 4.999], [0.0, 7.064, 6.999], [1.998, 8.476, 6.999], [1.998, 9.889, 4.999], [3.996, 0.0, 1.0], [3.996, 1.413, 2.999], [5.994, 2.826, 2.999], [5.994, 4.238, 1.0], [3.996, 0.0, 4.999], [3.996, 1.413, 6.999], [5.994, 2.826, 6.999], [5.994, 4.238, 4.999], [3.996, 5.651, 1.0], [3.996, 7.064, 2.999], [5.994, 8.476, 2.999], [5.994, 9.889, 1.0], [3.996, 5.651, 4.999], [3.996, 7.064, 6.999], [5.994, 8.476, 6.999], [5.994, 9.889, 4.999]]}, "structure_after_relaxing": {"cell_A": [[7.992, 0.0, 0.0], [0.0, 11.302, 0.0], [0.0, 0.0, 7.992]], "symbols": ["In", "As", "Al", "As", "Al", "As", "Al", "As", "Al", "As", "Al", "P", "Al", "As", "Al", "As", "Al", "As", "Al", "As", "Al", "P", "Al", "As", "Al", "As", "Al", "As", "Al", "P", "Al", "As"], "positions_A": [[0.038, -0.047, 0.992], [0.003, 1.488, 3.085], [2.023, 2.858, 3.009], [2.013, 4.239, 0.984], [0.003, -0.011, 5.004], [0.002, 1.49, 6.906], [2.055, 2.811, 6.982], [2.023, 4.26, 5.011], [0.0, 5.642, 0.989], [0.012, 7.076, 2.99], [2.026, 8.5, 2.968], [2.112, 9.806, 0.983], [0.007, 5.655, 5.004], [0.011, 7.079, 6.999], [2.057, 8.455, 7.019], [2.013, 9.886, 5.009], [3.955, -0.005, 0.955], [3.988, 1.397, 2.987], [5.965, 2.85, 3.004], [5.978, 4.239, 0.984], [3.992, 0.034, 5.037], [3.987, 1.4, 7.001], [5.932, 2.804, 6.987], [5.968, 4.262, 5.011], [3.996, 5.684, 0.956], [3.99, 7.048, 3.003], [5.974, 8.463, 3.012], [5.882, 9.807, 0.985], [3.989, 5.695, 5.039], [3.99, 7.054, 6.989], [5.941, 8.419, 6.978], [5.979, 9.89, 5.01]]}}, "second_layer": {"material": "Ge", "cell": "four atoms", "unstrained_a_by_Vegards_law_A": 5.65, "mean_strain_in_plane_percent": 0.02, "strain_along_growth_axis_percent": 0.04, "mean_tensile_stress_in_plane_GPa": -0.0, "mean_bond_lengths_A": {"Ge–Ge": 2.447}, "band_gap_eV": {"HSE06": 0.806, "HSE06 with spin–orbit coupling": 0.711}, "HSE06_valleys_above_conduction_edge_eV": {"L": [0.0, 0.0, -0.0, -0.0], "Γ": [0.08], "Δ": [0.24, 0.24, 0.24], "X": [0.44, 0.44, 0.44]}, "r2SCAN_splitting_of_top_two_valence_bands_eV": 0.002, "structure_before_relaxing": {"cell_A": [[3.996, 0.0, 0.0], [0.0, 5.651, 0.0], [0.0, 0.0, 3.995]], "symbols": ["Ge", "Ge", "Ge", "Ge"], "positions_A": [[0.0, 0.0, 0.999], [0.0, 1.413, 2.996], [1.998, 2.826, 2.996], [1.998, 4.238, 0.999]]}, "structure_after_relaxing": {"cell_A": [[3.996, 0.0, 0.0], [0.0, 5.651, 0.0], [0.0, 0.0, 3.997]], "symbols": ["Ge", "Ge", "Ge", "Ge"], "positions_A": [[0.0, 0.0, 0.999], [-0.0, 1.413, 2.998], [1.998, 2.826, 2.998], [1.998, 4.238, 0.999]]}}, "superlattice_before_relaxing": {"cell_A": [[7.992, 0.0, 0.0], [0.0, 11.302, 0.0], [0.0, 0.0, 31.972]], "symbols": ["In", "As", "Al", "As", "Al", "As", "Al", "As", "Al", "As", "Al", "P", "Al", "As", "Al", "As", "Al", "As", "Al", "As", "Al", "P", "Al", "As", "Al", "As", "Al", "As", "Al", "P", "Al", "As", "In", "As", "Al", "As", "Al", "As", "Al", "As", "Al", "As", "Al", "P", "Al", "As", "Al", "As", "Al", "As", "Al", "As", "Al", "P", "Al", "As", "Al", "As", "Al", "As", "Al", "P", "Al", "As", "Ge", "Ge", "Ge", "Ge", "Ge", "Ge", "Ge", "Ge", "Ge", "Ge", "Ge", "Ge", "Ge", "Ge", "Ge", "Ge", "Ge", "Ge", "Ge", "Ge", "Ge", "Ge", "Ge", "Ge", "Ge", "Ge", "Ge", "Ge", "Ge", "Ge", "Ge", "Ge", "Ge", "Ge", "Ge", "Ge", "Ge", "Ge", "Ge", "Ge", "Ge", "Ge", "Ge", "Ge", "Ge", "Ge", "Ge", "Ge", "Ge", "Ge", "Ge", "Ge", "Ge", "Ge", "Ge", "Ge", "Ge", "Ge", "Ge", "Ge", "Ge", "Ge", "Ge", "Ge"], "positions_A": [[0.038, 11.255, 0.992], [0.003, 1.488, 3.085], [2.023, 2.858, 3.009], [2.013, 4.239, 0.984], [0.003, 11.291, 5.004], [0.002, 1.49, 6.906], [2.055, 2.811, 6.982], [2.023, 4.26, 5.011], [0.0, 5.642, 0.989], [0.012, 7.076, 2.99], [2.026, 8.5, 2.968], [2.112, 9.806, 0.983], [0.007, 5.655, 5.004], [0.011, 7.079, 6.999], [2.057, 8.455, 7.019], [2.013, 9.886, 5.009], [3.955, 11.297, 0.955], [3.988, 1.397, 2.987], [5.965, 2.85, 3.004], [5.978, 4.239, 0.984], [3.992, 0.034, 5.037], [3.987, 1.4, 7.001], [5.932, 2.804, 6.987], [5.968, 4.262, 5.011], [3.996, 5.684, 0.956], [3.99, 7.048, 3.003], [5.974, 8.463, 3.012], [5.882, 9.807, 0.985], [3.989, 5.695, 5.039], [3.99, 7.054, 6.989], [5.941, 8.419, 6.978], [5.979, 9.89, 5.01], [0.038, 11.255, 8.984], [0.003, 1.488, 11.077], [2.023, 2.858, 11.002], [2.013, 4.239, 8.976], [0.003, 11.291, 12.996], [0.002, 1.49, 14.898], [2.055, 2.811, 14.974], [2.023, 4.26, 13.003], [0.0, 5.642, 8.981], [0.012, 7.076, 10.982], [2.026, 8.5, 10.96], [2.112, 9.806, 8.975], [0.007, 5.655, 12.996], [0.011, 7.079, 14.991], [2.057, 8.455, 15.011], [2.013, 9.886, 13.001], [3.955, 11.297, 8.947], [3.988, 1.397, 10.979], [5.965, 2.85, 10.996], [5.978, 4.239, 8.976], [3.992, 0.034, 13.029], [3.987, 1.4, 14.993], [5.932, 2.804, 14.979], [5.968, 4.262, 13.003], [3.996, 5.684, 8.948], [3.99, 7.048, 10.995], [5.974, 8.463, 11.004], [5.882, 9.807, 8.977], [3.989, 5.695, 13.031], [3.99, 7.054, 14.981], [5.941, 8.419, 14.97], [5.979, 9.89, 13.003], [0.0, 0.0, 16.983], [0.0, 1.413, 18.982], [1.998, 2.826, 18.982], [1.998, 4.238, 16.983], [0.0, 0.0, 20.98], [0.0, 1.413, 22.979], [1.998, 2.826, 22.979], [1.998, 4.238, 20.98], [0.0, 0.0, 24.977], [0.0, 1.413, 26.976], [1.998, 2.826, 26.976], [1.998, 4.238, 24.977], [0.0, 0.0, 28.974], [0.0, 1.413, 30.972], [1.998, 2.826, 30.972], [1.998, 4.238, 28.974], [0.0, 5.651, 16.983], [0.0, 7.064, 18.982], [1.998, 8.477, 18.982], [1.998, 9.889, 16.983], [0.0, 5.651, 20.98], [0.0, 7.064, 22.979], [1.998, 8.477, 22.979], [1.998, 9.889, 20.98], [0.0, 5.651, 24.977], [0.0, 7.064, 26.976], [1.998, 8.477, 26.976], [1.998, 9.889, 24.977], [0.0, 5.651, 28.974], [0.0, 7.064, 30.972], [1.998, 8.477, 30.972], [1.998, 9.889, 28.974], [3.996, 0.0, 16.983], [3.996, 1.413, 18.982], [5.994, 2.826, 18.982], [5.994, 4.238, 16.983], [3.996, 0.0, 20.98], [3.996, 1.413, 22.979], [5.994, 2.826, 22.979], [5.994, 4.238, 20.98], [3.996, 0.0, 24.977], [3.996, 1.413, 26.976], [5.994, 2.826, 26.976], [5.994, 4.238, 24.977], [3.996, 0.0, 28.974], [3.996, 1.413, 30.972], [5.994, 2.826, 30.972], [5.994, 4.238, 28.974], [3.996, 5.651, 16.983], [3.996, 7.064, 18.982], [5.994, 8.477, 18.982], [5.994, 9.889, 16.983], [3.996, 5.651, 20.98], [3.996, 7.064, 22.979], [5.994, 8.477, 22.979], [5.994, 9.889, 20.98], [3.996, 5.651, 24.977], [3.996, 7.064, 26.976], [5.994, 8.477, 26.976], [5.994, 9.889, 24.977], [3.996, 5.651, 28.974], [3.996, 7.064, 30.972], [5.994, 8.477, 30.972], [5.994, 9.889, 28.974]]}, "superlattice_after_relaxing": {"cell_A": [[7.992, 0.0, 0.0], [0.0, 11.302, 0.0], [0.0, 0.0, 31.972]], "symbols": ["In", "As", "Al", "As", "Al", "As", "Al", "As", "Al", "As", "Al", "P", "Al", "As", "Al", "As", "Al", "As", "Al", "As", "Al", "P", "Al", "As", "Al", "As", "Al", "As", "Al", "P", "Al", "As", "In", "As", "Al", "As", "Al", "As", "Al", "As", "Al", "As", "Al", "P", "Al", "As", "Al", "As", "Al", "As", "Al", "As", "Al", "P", "Al", "As", "Al", "As", "Al", "As", "Al", "P", "Al", "As", "Ge", "Ge", "Ge", "Ge", "Ge", "Ge", "Ge", "Ge", "Ge", "Ge", "Ge", "Ge", "Ge", "Ge", "Ge", "Ge", "Ge", "Ge", "Ge", "Ge", "Ge", "Ge", "Ge", "Ge", "Ge", "Ge", "Ge", "Ge", "Ge", "Ge", "Ge", "Ge", "Ge", "Ge", "Ge", "Ge", "Ge", "Ge", "Ge", "Ge", "Ge", "Ge", "Ge", "Ge", "Ge", "Ge", "Ge", "Ge", "Ge", "Ge", "Ge", "Ge", "Ge", "Ge", "Ge", "Ge", "Ge", "Ge", "Ge", "Ge", "Ge", "Ge", "Ge", "Ge"], "positions_A": [[0.047, 11.257, 0.962], [0.003, 1.392, 3.129], [2.015, 2.753, 3.032], [1.996, 4.184, 1.027], [0.002, 11.196, 5.038], [0.003, 1.397, 6.94], [2.054, 2.721, 6.992], [2.025, 4.173, 5.023], [-0.001, 5.615, 1.015], [0.011, 6.988, 3.046], [2.019, 8.402, 2.988], [2.083, 9.745, 1.025], [0.006, 5.559, 5.04], [0.01, 6.993, 7.022], [2.057, 8.366, 7.025], [2.015, 9.799, 5.02], [3.946, 11.21, 1.015], [3.988, 1.308, 3.041], [5.973, 2.744, 3.028], [5.996, 4.181, 1.031], [3.992, -0.054, 5.077], [3.987, 1.315, 7.029], [5.933, 2.713, 6.996], [5.966, 4.173, 5.023], [3.997, 5.607, 1.014], [3.989, 6.963, 3.057], [5.98, 8.365, 3.029], [5.912, 9.761, 1.025], [3.99, 5.607, 5.081], [3.99, 6.968, 7.022], [5.941, 8.331, 6.987], [5.977, 9.803, 5.021], [0.038, 11.171, 9.028], [0.004, 1.41, 11.126], [2.024, 2.775, 11.004], [2.012, 4.152, 8.98], [0.001, 11.195, 13.036], [-0.001, 1.362, 14.991], [2.048, 2.738, 14.991], [2.019, 4.168, 13.004], [-0.0, 5.554, 8.996], [0.013, 6.991, 10.99], [2.028, 8.408, 10.94], [2.112, 9.721, 8.971], [0.004, 5.555, 12.991], [-0.001, 7.021, 14.959], [2.045, 8.401, 14.971], [2.013, 9.804, 12.955], [3.954, 11.21, 8.964], [3.987, 1.316, 10.988], [5.964, 2.763, 10.992], [5.98, 4.152, 8.977], [3.994, -0.058, 13.026], [3.997, 1.349, 14.963], [5.944, 2.743, 14.984], [5.973, 4.169, 12.989], [3.996, 5.593, 8.971], [3.988, 6.955, 11.017], [5.972, 8.369, 10.997], [5.881, 9.722, 8.981], [3.993, 5.601, 13.057], [3.996, 7.016, 14.98], [5.946, 8.401, 14.986], [5.978, 9.806, 12.977], [-0.0, 0.004, 17.028], [0.0, 1.515, 18.957], [2.001, 2.935, 18.974], [2.014, 4.263, 16.926], [-0.0, 0.097, 20.953], [0.0, 1.509, 22.948], [1.999, 2.92, 22.972], [1.995, 4.331, 20.976], [-0.0, 0.093, 24.937], [-0.001, 1.501, 26.928], [1.996, 2.915, 26.97], [1.999, 4.331, 24.972], [0.0, 0.099, 28.921], [0.007, 1.517, 30.891], [2.022, 2.882, 30.903], [2.006, 4.354, 28.953], [0.0, 5.655, 17.004], [-0.0, 7.162, 18.947], [2.001, 8.583, 18.968], [2.012, 9.915, 16.92], [0.0, 5.749, 20.954], [0.0, 7.157, 22.959], [1.999, 8.57, 22.977], [1.995, 9.98, 20.975], [0.0, 5.745, 24.961], [-0.002, 7.156, 26.962], [1.995, 8.573, 26.989], [1.998, 9.983, 24.98], [0.004, 5.762, 28.971], [0.008, 7.097, 31.02], [2.016, 8.508, 30.968], [2.002, 9.991, 28.998], [3.996, 0.055, 16.974], [3.996, 1.52, 18.949], [5.991, 2.935, 18.972], [5.977, 4.263, 16.923], [3.996, 0.088, 20.944], [3.995, 1.504, 22.949], [5.993, 2.92, 22.974], [5.996, 4.331, 20.976], [3.996, 0.095, 24.955], [3.997, 1.505, 26.957], [5.996, 2.92, 26.977], [5.993, 4.332, 24.975], [3.996, 0.107, 28.964], [3.983, 1.422, 31.023], [5.966, 2.863, 30.92], [5.986, 4.352, 28.971], [3.995, 5.708, 16.978], [3.996, 7.169, 18.952], [5.99, 8.582, 18.973], [5.979, 9.915, 16.929], [3.995, 5.74, 20.945], [3.996, 7.155, 22.947], [5.993, 8.569, 22.973], [5.997, 9.98, 20.975], [3.995, 5.748, 24.95], [3.997, 7.168, 26.943], [5.996, 8.576, 26.974], [5.994, 9.983, 24.97], [3.993, 5.765, 28.936], [3.993, 7.066, 30.995], [5.981, 8.476, 30.913], [5.99, 9.989, 28.979]]}, "run_times": ["r²SCAN+rVV10 relaxation of a strained layer in VASP, 2 runs (4 to 32 atoms): 121 to 1,002 s each on 16 vCPUs (AMD EPYC, Intel Xeon).", "r²SCAN and HSE06 levels of a strained layer in VASP, 2 runs (4 to 32 atoms): 413 to 428 s each on 16 vCPUs (AMD EPYC, Intel Xeon).", "r²SCAN levels of a strained layer, without and with spin–orbit coupling, in VASP, 2 runs (4 to 32 atoms): 45 to 345 s each on 16 vCPUs (AMD EPYC).", "r²SCAN relaxation of the superlattice in VASP (128 atoms): 958 s on 60 vCPUs (AMD EPYC)."]}